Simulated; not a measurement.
{"formula": "C12H8CdI2N2", "space_group": "C2/c", "property": "effective masses", "method": {"name": "r²SCAN+rVV10 without spin–orbit coupling or phonons, as the bare bands' conductivity masses, averaged over each edge's carriers at 300 K", "program": "The DFT code and BoltzTraP2 26.3.1", "known_error": "We have no test on bands as narrow as its holes', whose masses depend strongly on the functional, and whose real carriers often hop as small polarons, while in our tests the electrons' masses of 12 semiconductors were 8% off HSE06's."}, "notes": ["A carrier's mass is the harmonic mean over directions.", "The distance to the next band is the least at one k-point, among the states within 0.1 eV of the edge.", "Spin–orbit coupling on its heavy atoms can change the masses markedly.", "Coordinates of k are in the reciprocal axes of the conventional cell.", "The remaining notes are on the crystal's structure and ground state.", "The gap in r²SCAN+rVV10 is typically 20 to 30% too narrow, by our tests.", "With spin–orbit coupling a gap in r²SCAN+rVV10 is usually too narrow, so it needn't be nearer the real one than the gap without."], "structure": {"cell": {"a": 16.298, "b": 11.088, "c": 7.598, "beta": 104.1}, "sites": [["N", "8f", 0.0722, 0.2444, 0.3888], ["H", "8f", 0.0675, 0.1682, 0.8654], ["H", "8f", 0.1656, 0.3325, 0.5728], ["H", "8f", 0.1853, 0.0541, 0.0671], ["H", "8f", 0.2439, 0.144, 0.6936], ["Cd", "4e", 0, 0.4182, 0.25], ["C", "8f", 0.0373, 0.0839, 0.8138], ["C", "8f", 0.0387, 0.138, 0.3204], ["C", "8f", 0.0769, 0.0264, 0.3839], ["C", "8f", 0.1426, 0.2446, 0.5199], ["C", "8f", 0.1534, 0.0297, 0.5181], ["C", "8f", 0.186, 0.1389, 0.5874], ["I", "8f", 0.1136, 0.4116, 0.9819]], "relaxed_in": "r²SCAN+rVV10", "starting_structure": "a measured one from the Crystallography Open Database"}, "values": {"electron_mass_mₑ": 2.3, "electron_masses_by_direction_mₑ": {"at 30° from the normal to the ab plane": 1.4, "along b": 2.8, "at 8° from [10−1]": 4.8}, "electron_density_of_states_mass_mₑ": 2.6, "effective_density_of_conduction_states_at_300_K_per_cm3": 1.1e+20, "conduction_bottom_at": "zone-boundary point k = (1, 0, 0)", "distance_to_the_next_conduction_band_eV": 0.19, "hole_mass_mₑ": 3.2, "hole_masses_by_direction_mₑ": {"along c": 1.2, "normal to the bc plane": 21, "along b": 34}, "hole_density_of_states_mass_mₑ": 7.0, "effective_density_of_valence_states_at_300_K_per_cm3": 4.7e+20, "valence_top_at": "near k = (1.07, 0, −0.17)", "distance_to_the_next_valence_band_eV": 0.04}, "ground_state": {"method": "r²SCAN+rVV10", "program": "dft", "energy_above_hull_meV_per_atom": 177, "magnetic_order": "none"}, "run_times": {"this_property": ["r²SCAN+rVV10 single point with band energies, 7 runs (50 atoms, 12 k-points): from 8 s (bands at 1 k-point) to 59 s (bands at 320 k-points) on 16 vCPUs (AMD EPYC), summing to 4.2 min.", "BoltzTraP2, band interpolation and Boltzmann transport (50 atoms, 8 bands, 523 irreducible k-points): 14 s on 4 vCPUs (AMD EPYC).", "Together these used 67 vCPU-minutes."]}}